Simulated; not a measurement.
{"reaction": "Ca(mmp)2 → Ca(mmp) + mmp", "what": "Loss of mmp from bis(1-methoxy-2-methyl-2-propoxo)calcium as a radical, in the gas", "ligands": {"mmp": "1-methoxy-2-methyl-2-propoxo"}, "about": "Each species is calculated as one uncharged molecule in vacuum, in its lowest form found, whatever its form in a real solid, liquid or vapour. Molecules are chosen to fill series, and some have never been made.", "series": ["Loss of mmp from M(mmp)2 as a radical, in the gas", "Loss of X from CaX2 as a radical, in the gas"], "method": {"program": "The DFT code, in Gaussian basis sets, with all electrons and scalar relativity (X2C).", "structures": "Shapes, conformers and spins were searched with the learned potential OrbMol-v2. The lowest few of each spin were then relaxed in PBE0-D3(BJ), which also gave the harmonic vibrations. That used x2c-TZVPPall on C and H, and the energies' basis on other atoms.", "energies": "Single points on those structures, each with a search for lower electronic states, in x2c-TZVPPall (quadruple zeta from K on) with added diffuse functions, and with no counterpoise correction. Open shells are unrestricted, and so is a singlet where that lowers it. Each species has the spin that is lowest in ωB97M-V, which is the main method. ωB97M(2) is a double hybrid.", "CCSD(T)": "On restricted Hartree–Fock orbitals, in x2c-TZVPPall, plus MP2's change on going to x2c-QZVPPall with added diffuse functions. Hf to Hg instead have cc-pwCVTZ-PP and cc-pwCVQZ-PP, with core potentials. The valence is correlated, with any shells just under it, and the rest is frozen. It isn't extrapolated to a complete basis.", "thermal_terms": "An ideal gas at 1 bar, of rigid rotors with PBE0-D3(BJ)'s unscaled harmonic vibrations. The entropy of modes under about 100 cm⁻¹ is damped by Grimme's formula. Only one conformer counts, so entropies and free energies of floppy molecules are rough. All the methods share these terms, and the spin–orbit shift.", "charges_and_bond_orders": "Intrinsic charges and spin populations come from the DFT code's own form of intrinsic atomic orbitals, and bond orders are Wiberg–Mayer indices in similar orbitals.", "spin_orbit_coupling": "Only degenerate radicals' first-order lowering is counted, from their PBE0 orbitals, or for a free atom from the DFT code's built-in PBE atom."}, "check_against_measurements": "This reaction counts as unchecked, as the check had too few cases like it. On 36 measured main-group bond enthalpies (nearly all to H, halogens or alkyls, and none of them to Ga or In), ωB97M-V is off by a mean of 10 kJ/mol (3.1%), and passes the marks that were set beforehand.", "check_of_the_search": "Of 139 random reactions that were searched again, with 2.5 times the effort and other random starts, 0 of 263 species and 2 of 32 saddles came out over 4 kJ/mol lower. The largest fall in a barrier was 41 kJ/mol (13%). The reaction enthalpies moved by a mean of 0.1 kJ/mol (0.04%). That leaves out 1 whose repeat hadn't ended.", "products_less_reactants": {"enthalpy_at_298_K_kJ_per_mol": {"ωB97M-V": 467.7, "PBE0-D3(BJ)": 435.4, "r²SCAN-D4": 429.7, "ωB97M(2)": 457.1, "CCSD(T)": 476.2}, "agreement": "The 5 values agree on its sign. They span 46 kJ/mol, or 10% of ωB97M-V's.", "its_parts_kJ_per_mol": {"ωB97M-V electronic energy": 474.2, "spin–orbit shift": 0.0, "PBE0-D3(BJ) zero-point energy": -5.1, "heating to 298 K": -1.4}, "PBE0-D3(BJ)_entropy_at_298_K_J_per_mol_K": 199, "ωB97M-V_Gibbs_energy_at_1_bar_kJ_per_mol": {"298 K": 409, "500 K": 365, "700 K": 321}, "D3(BJ)_dispersion's_part_of_PBE0's_value_kJ_per_mol": 15.5}, "the_broken_bond_in_PBE0-D3(BJ)": {"ligand": "mmp", "binds": "by 2 of its 2 possible donor atoms", "distances_Å": {"Ca–O": [2.129, 2.386]}, "sum_of_those_bonds'_orders": 0.37, "ligand's_intrinsic_charge_e": -0.91, "ligand's_Bader_charge_e": -0.81, "electronic_energy_to_part_the_unrelaxed_fragments_kJ_per_mol": 471, "their_relaxation_afterwards_kJ_per_mol": {"the rest": -5, "the ligand": -25}}, "ceilings_on_the_rate": {"method": "A rough ceiling, as no path was searched: the equilibrium constant, times the rate at which the two products would rejoin if every collision of hard spheres 5 Å across did so, and at most kT/h. A barrier to rejoining, a change of spin or the need to line up makes the real rate lower, perhaps by powers of ten. It's the forward rate alone, in the high-pressure limit, so a small molecule at a reactor's pressure can be far slower, and a surface far faster. The rates aren't checked against measurements, and an error of 10 kJ/mol changes one 8-fold at 300 °C. The methods share their entropies, whose error can be tenfold too, and isn't in the spread.", "200 °C": {"log10_of_the_rate_per_s": {"ωB97M-V": -31.2, "PBE0-D3(BJ)": -27.7, "r²SCAN-D4": -27.0, "ωB97M(2)": -30.1, "CCSD(T)": -32.2}, "spread_across_methods_in_powers_of_ten": 5.1, "in_ωB97M-V": {"set_by": "the products' parting", "ΔH_kJ_per_mol": 465, "log10_of_the_prefactor_of_exp(−ΔH/RT)_per_s": 20.2}}, "300 °C": {"log10_of_the_rate_per_s": {"ωB97M-V": -22.2, "PBE0-D3(BJ)": -19.2, "r²SCAN-D4": -18.7, "ωB97M(2)": -21.2, "CCSD(T)": -22.9}, "spread_across_methods_in_powers_of_ten": 4.2, "in_ωB97M-V": {"set_by": "the products' parting", "ΔH_kJ_per_mol": 464, "log10_of_the_prefactor_of_exp(−ΔH/RT)_per_s": 20.1}}, "400 °C": {"log10_of_the_rate_per_s": {"ωB97M-V": -15.8, "PBE0-D3(BJ)": -13.3, "r²SCAN-D4": -12.8, "ωB97M(2)": -15.0, "CCSD(T)": -16.4}, "spread_across_methods_in_powers_of_ten": 3.6, "in_ωB97M-V": {"set_by": "the products' parting", "ΔH_kJ_per_mol": 463, "log10_of_the_prefactor_of_exp(−ΔH/RT)_per_s": 20.1}}}, "species": [{"species": "Ca(mmp)2", "name": "bis(1-methoxy-2-methyl-2-propoxo)calcium", "formula": "C10H22CaO4", "spin": "singlet", "starts_relaxed": {"by the learned potential": 32, "by DFT, until clearly higher": 3}, "in_PBE0-D3(BJ)": {"bonds_to_the_centre": [{"ligand": "mmp", "count": 2, "binds": "by 2 of its 2 possible donor atoms", "distances_Å": {"Ca–O": [2.129, 2.386]}, "sum_of_those_bonds'_orders": 0.37, "ligand's_intrinsic_charge_e": -0.91}], "angles_degrees": {"O–Ca–O": [73, 113, 119, 160]}, "centre's_charge_e": {"intrinsic": 1.82, "Bader": 1.63}, "dipole_moment_D": 3.33, "highest_filled_level_eV": -5.88, "orbital_gap_eV": 5.43, "zero_point_energy_kJ_per_mol": 829.3, "entropy_at_298_K_J_per_mol_K": 602, "strongest_harmonic_infrared_bands_[cm⁻¹,km/mol]": [[500, 141], [587, 174], [1004, 155], [1142, 289], [1203, 129]], "atoms_Å": "Ca 0.000 0.000 0.000; O -1.433 -0.921 1.276; C -1.033 -1.530 2.442; C -0.496 -2.939 2.156; C -2.184 -1.623 3.443; C 0.077 -0.695 3.101; O 1.054 -0.352 2.111; C 2.194 0.276 2.654; H 0.393 -2.890 1.520; H -0.229 -3.481 3.067; H -1.264 -3.504 1.626; H -1.880 -2.055 4.401; H -2.600 -0.629 3.619; H -2.973 -2.245 3.018; H 0.576 -1.237 3.913; H -0.347 0.233 3.503; H 1.918 1.184 3.201; H 2.854 0.543 1.829; H 2.720 -0.402 3.333; O 0.866 1.378 -1.373; C 1.776 0.945 -2.307; C 1.847 1.901 -3.498; C 3.171 0.813 -1.680; C 1.340 -0.425 -2.851; O 0.997 -1.277 -1.750; C 0.740 -2.607 -2.140; H 2.525 1.553 -4.283; H 2.194 2.875 -3.148; H 0.850 2.033 -3.923; H 3.167 0.057 -0.889; H 3.445 1.771 -1.235; H 3.936 0.534 -2.409; H 0.452 -0.307 -3.484; H 2.130 -0.910 -3.435; H -0.066 -2.651 -2.879; H 0.442 -3.164 -1.252; H 1.638 -3.063 -2.568"}}, {"species": "Ca(mmp)", "name": "(1-methoxy-2-methyl-2-propoxo)calcium", "formula": "C5H11CaO2", "spin": "doublet", "⟨S²⟩_in_ωB97M-V": 0.75, "starts_relaxed": {"by the learned potential": 24, "by DFT, until clearly higher": 1}, "in_PBE0-D3(BJ)": {"bonds_to_the_centre": [{"ligand": "mmp", "count": 1, "binds": "by 2 of its 2 possible donor atoms", "distances_Å": {"Ca–O": [2.036, 2.4]}, "sum_of_those_bonds'_orders": 0.43, "ligand's_intrinsic_charge_e": -0.96}], "angles_degrees": {"O–Ca–O": [72]}, "centre's_charge_e": {"intrinsic": 0.97, "Bader": 0.82}, "centre's_intrinsic_spin_population": 0.94, "dipole_moment_D": 3.5, "highest_filled_level_eV": -3.43, "orbital_gap_eV": 2.15, "zero_point_energy_kJ_per_mol": 415.6, "entropy_at_298_K_J_per_mol_K": 418, "strongest_harmonic_infrared_bands_[cm⁻¹,km/mol]": [[600, 70], [1019, 65], [1138, 86], [1206, 79], [1253, 76]], "atoms_Å": "Ca 0.000 0.000 0.000; O 0.655 1.590 -1.090; C 1.854 2.252 -0.897; C 1.754 3.704 -1.353; C 2.977 1.546 -1.661; C 2.172 2.249 0.603; O 1.905 0.939 1.119; C 2.376 0.758 2.437; H 2.671 4.266 -1.155; H 1.561 3.729 -2.427; H 0.921 4.196 -0.848; H 3.119 0.531 -1.283; H 2.701 1.480 -2.714; H 3.928 2.079 -1.581; H 3.219 2.500 0.804; H 1.528 2.965 1.129; H 3.465 0.855 2.469; H 1.930 1.492 3.117; H 2.094 -0.245 2.757"}}, {"species": "mmp", "name": "1-methoxy-2-methyl-2-propoxyl radical", "formula": "C5H11O2", "smiles": "COCC(C)(C)[O]", "spin": "doublet", "⟨S²⟩_in_ωB97M-V": 0.755}], "run_times": ["search over shapes, conformers and spins, with the learned potential OrbMol-v2, 3 runs (18 to 37 atoms): 39 to 140 s each on 4 vCPUs (AMD EPYC, Intel Xeon).", "PBE0-D3(BJ) relaxations and vibrations, in the DFT code (37 atoms): 693 s on 16 vCPUs (AMD EPYC).", "single points in four functionals, with PBE0's charges and bond orders, in the DFT code (37 atoms): 301 s on 16 vCPUs (AMD EPYC).", "PBE0-D3(BJ) relaxations and vibrations, in the DFT code, 2 runs (18 to 19 atoms): 111 to 272 s each on 8 vCPUs (AMD EPYC).", "single points in four functionals, with PBE0's charges and bond orders, in the DFT code, 2 runs (18 to 19 atoms): 78 to 320 s each on 8 vCPUs (AMD EPYC).", "CCSD(T) in a triple-zeta basis, and MP2 in a quadruple-zeta one, in the DFT code (37 atoms): 82 s on one H200.", "CCSD(T) in a triple-zeta basis, and MP2 in a quadruple-zeta one, in the DFT code, in which at least one calculation stopped for want of memory (19 atoms): 325 s on 16 vCPUs (AMD EPYC).", "CCSD(T) in a triple-zeta basis, and MP2 in a quadruple-zeta one, in the DFT code (19 atoms): 1,506 s on 32 vCPUs (Intel Xeon).", "CCSD(T) in a triple-zeta basis, and MP2 in a quadruple-zeta one, in the DFT code (18 atoms): 1,728 s on 16 vCPUs (AMD EPYC).", "PBE0-D3(BJ) single points of the two unrelaxed fragments, in the DFT code (19 atoms): 18 s on 16 vCPUs (AMD EPYC)."]}